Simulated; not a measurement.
{"formula": "CdZnSe2", "space_group": "Pmn2_1", "property": "relaxed structure and formation energy", "method": {"name": "r²SCAN+rVV10", "program": "dft", "known_error": "On compounds with a large volume per atom in our tests, it missed measured formation enthalpies by 0.06 eV per atom and volumes by 1.7% on average. Its competing phases and elements may have used any of our builds. Put on one zero, their energies agreed within 0.13 meV per atom in nine of ten, but about one magnetic run in fifty ended in another state."}, "notes": ["A learned potential took the relaxation's first steps, and DFT finished it. No distortion of lower symmetry was looked for, except any that an order of spins or orbitals brings, so the crystal may be unstable against one.", "The hull is built from a list of measured and predicted phases of these elements, in the same method. Most of those were relaxed by a learned potential and then loosely by DFT, which in a few left the potential's cell as it was.", "A label such as Se1 counts that element's sites, in the structure's order.", "The formation energy is relative to hcp Cd, hcp Zn and trigonal Se.", "The gap in r²SCAN+rVV10 is typically 20 to 30% too narrow, by our tests."], "values": {"formation_energy_eV_per_atom": -0.76, "energy_above_hull_meV_per_atom": 17, "cohesive_energy_eV_per_atom": 2.86, "band_gap_eV": 1.32, "gap_is_direct": true, "least_direct_gap_eV": 1.32, "density_g_per_cm3": 5.52, "volume_Å3_per_atom": 25.24, "magnetic_order": "none", "dimensions_of_bonding": 3, "is_polar": true, "nearest_neighbours_Å": {"Zn–Se": 2.44, "Cd–Se": 2.62}, "neighbours": {"Cd": "4 Se (2 at 2.62, 1 at 2.63 and 1 at 2.64 Å) [CdSe₄ tetrahedron, angles 104 to 115°]", "Zn": "4 Se (1 at 2.44, 1 at 2.46 and 2 at 2.48 Å) [ZnSe₄ tetrahedron, angles 106 to 112°]", "Se1": "1 Zn at 2.44 Å and 3 Cd (2 at 2.62 and 1 at 2.63 Å)", "Se2": "3 Zn (1 at 2.46 and 2 at 2.48 Å) and 1 Cd at 2.64 Å"}, "lowest_mixture_of_other_formulas": [{"formula": "CdSe", "space_group": "P6_3mc", "share_of_atoms": 0.5, "formation_energy_eV_per_atom": -0.726, "structure_is_from": "the Materials Project"}, {"formula": "ZnSe", "space_group": "F-43m", "share_of_atoms": 0.5, "formation_energy_eV_per_atom": -0.828, "structure_is_from": "the Materials Project"}], "energy_above_that_mixture_meV_per_atom": 17}, "measured": ["Measured on ZnCdSe2 (alloy, F-43m): band gap 2.1 eV (experimental value quoted from Adachi's 2009 compilation)."], "structure": {"cell": {"a": 4.119, "b": 7.26, "c": 6.751}, "sites": [["Cd", "2a", 0, 0.0935, 0], ["Zn", "2a", 0, 0.4228, 0.4973], ["Se", "2a", 0, 0.1042, 0.6106], ["Se", "2a", 0, 0.4351, 0.1325]], "relaxed_in": "r²SCAN+rVV10", "before_relaxation": {"source": "a calculated one from the Alexandria database", "space_group": "Pmn2_1", "cell": {"a": 4.193, "b": 7.364, "c": 6.868}, "sites": [["Cd", "2a", 0, 0.0918, 0], ["Zn", "2a", 0, 0.4227, 0.4974], ["Se", "2a", 0, 0.1036, 0.6119], ["Se", "2a", 0, 0.4342, 0.132]]}}, "notes_on_the_results": {"notes": ["Through its 4 Se, Cd shares corners with 6 Cd (Cd–Se–Cd 104 to 106°) and 6 Zn. Through its 4 Se, Zn shares corners with 6 Cd and 6 Zn (Zn–Se–Zn 112 to 113°).", "Another structure of this formula, one built by analogy in space group I-42d, lies 13 meV per atom below the crystal. That structure has a formation energy of −0.773 eV per atom and 25.2 Å³ per atom, and is listed with 8 atoms in its primitive cell. On its own mesh of k-points, that structure's gap is 1.4 eV in r²SCAN+rVV10.", "No moments survive from a start with parallel spins.", "The band gap is direct, at Γ."]}, "run_times": {"relaxation_and_ground_state": ["The learned potential PET-MAD, first guess at the structure, which DFT may not use (8 atoms): 20 s on 4 vCPUs (AMD EPYC).", "r²SCAN+rVV10 single point, 2 runs (8 atoms): 13 s (180 k-points) and 19 s (48 k-points, spin-polarised) on 4 vCPUs (AMD EPYC).", "r²SCAN+rVV10 relaxation (8 atoms, 48 k-points, 5 steps): 10 s on 4 vCPUs (AMD EPYC).", "r²SCAN+rVV10 single point with band energies, 2 runs (8 atoms, 54 k-points): 6 s (bands at 4 k-points) and 13 s (bands at 78 k-points) on 4 vCPUs (AMD EPYC).", "Together these used 5.4 vCPU-minutes."]}}